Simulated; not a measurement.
{"formula": "K2SeS2", "space_group": "Cmc2_1", "property": "Bader charges", "method": {"name": "r²SCAN+rVV10, with Bader's analysis of the density", "program": "our DFT code", "known_error": "In our tests on over 100 crystals, our DFT code's and VASP's mean charges of an element differed by 0.01 e in the median, and by about 0.3 e at most, in perchlorates, where our DFT code's match a calculation with all the electrons."}, "notes": ["A Bader charge is not an oxidation state: in a salt it's usually smaller, and in an alloy it also counts how the atoms share the space.", "Our own script averages the atoms' charges, and gives any maximum of the density on a bond between two like atoms of a non-metal or metalloid to those atoms.", "The remaining notes are on the crystal's structure and ground state.", "The gap in r²SCAN+rVV10 is typically 20 to 30% too narrow, by our tests."], "structure": {"cell": {"a": 7.349, "b": 9.961, "c": 7.395}, "sites": [["K", "4a", 0, 0.0753, 0], ["K", "4a", 0, 0.3955, 0.2104], ["Se", "4a", 0, 0.2872, 0.6611], ["S", "8b", 0.2374, 0.3417, 0.8372]], "relaxed_in": "r²SCAN+rVV10", "starting_structure": "a calculated one, made by putting other elements into a structure from the Materials Project or the Crystallography Open Database and relaxing it with the learned potential PET-OMat"}, "values": {"mean_charges_e": {"K": 0.81, "Se": 0.05, "S": -0.84}, "mean_basin_volumes_Å3": {"K": 20.9, "Se": 28.2, "S": 32.7}}, "ground_state": {"method": "r²SCAN+rVV10", "program": "our DFT code", "energy_above_hull_meV_per_atom": 0, "magnetic_order": "none"}, "run_times": {"this_property": ["Our DFT code, r²SCAN+rVV10 single point with Bader charges (10 atoms, 144 k-points): 57 s on 4 vCPUs (Intel Xeon)."]}}